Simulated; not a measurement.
{"formula": "K2Cd(CN)4", "space_group": "Fd-3m", "property": "relaxed structure and ground state", "method": {"name": "vdW-DF2", "program": "VASP 6.6.1", "in_general": "The crystal is relaxed with density functional theory in VASP, a plane-wave PAW code, using vdW-DF2, a nonlocal van der Waals functional, with spin. DFT starts from a learned potential's guess (PET-MAD or PET-OMat) where that lies near the starting structure, and from the starting structure too where the guess goes far. A few collinear magnetic orders are tried wherever a moment survives, and the relaxation keeps the starting symmetry unless such an order lowers it. All this is at 0 K, for perfectly ordered crystals, without zero-point energy, spin–orbit coupling or a Hubbard U. VASP gives the energies, forces and stresses, and our own optimiser moves the atoms and the cell, with the stress corrected for the finite cutoff."}, "values": {"volume_Å3_per_atom": 24.99, "density_g_per_cm3": 1.78, "formation_energy_eV_per_atom": -0.255, "band_gap_eV": 5.93, "least_direct_gap_eV": 6.0, "magnetic_order": "none"}, "structure": {"origin_choice": 2, "cell": {"a": 13.005}, "sites": [["K", "16c", 0, 0, 0], ["Cd", "8b", 0.375, 0.375, 0.375], ["C", "32e", 0.2746, 0.2746, 0.2746], ["N", "32e", 0.2227, 0.2227, 0.2227]], "relaxed_in": "vdW-DF2", "starting_structure": "a calculated one from the Materials Project", "before_relaxation": {"space_group": "Fd-3m", "origin_choice": 2, "cell": {"a": 13.063}, "sites": [["K", "16c", 0, 0, 0], ["Cd", "8b", 0.375, 0.375, 0.375], ["C", "32e", 0.2767, 0.2767, 0.2767], ["N", "32e", 0.2249, 0.2249, 0.2249]]}}, "notes_on_the_results": {"notes": ["Relaxed K₂Cd(CN)₄: space group Fd-3m, 22 atoms in the primitive cell, 24.99 Å³ per atom, 1.78 g/cm³", "Neighbours: K has 6 N at 2.94 Å [KN₆ octahedron, angles 75 to 105°]. Cd has 4 C at 2.26 Å [CdC₄ tetrahedron]. C has 1 N at 1.17 Å and 1 Cd at 2.26 Å (N–C–Cd 180°). N has 1 C at 1.17 Å and 3 K at 2.94 Å.", "Formation energy: −0.255 eV per atom, from bcc K (space group Im-3m), hcp Cd (space group P6_3/mmc), graphite (space group P6_3/mmc) and N₂ molecules.", "Magnetism: no moments survive from a start with parallel spins.", "Band gap (vdW-DF2): 5.93 eV, indirect, from X to Γ. The least direct gap is 6.00 eV, at X."]}, "run_times": {"this_calculation": ["The learned potential PET-MAD, first guess at the structure, which DFT may not use (22 atoms): 13 s on 4 vCPUs (AMD EPYC).", "VASP, vdW-DF2 single point, 2 runs (22 atoms): 61 s (2×2×2 k-mesh, spin-polarised, light settings) and 84 s (4×4×4 k-mesh) on 32 vCPUs.", "The learned potential PET-OMat, finite-difference Hessian to precondition DFT's relaxation (22 atoms): 9 s on 4 vCPUs (AMD EPYC).", "VASP, vdW-DF2 relaxation (22 atoms, 2×2×2 k-mesh, 4 steps): 3.2 min on 32 vCPUs (Intel Xeon).", "VASP, vdW-DF2 single point with band energies (22 atoms, 16 k-points, bands at 40 k-points): 3.1 min on 32 vCPUs (AMD EPYC).", "Together these used 4.7 vCPU-hours."]}}